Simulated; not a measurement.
{"formula": "NiCu3", "space_group": "Cmmm", "property": "phonon-limited electrical resistivity", "method": {"name": "Harmonic phonons and their coupling to the electrons by linear response in r²SCAN, without spin–orbit coupling, and then the Boltzmann equation, whose result our own script scales to the converged plasma energy", "program": "dft", "known_error": "In our tests it gave 0.35 to 1.6 times the measured resistivities of 37 compounds, and typically 0.85 times."}, "notes": ["Its metals are perfectly ordered here, and a real alloy of them may not be. The resistivity is the ordered model's. Scattering by disorder is left out, and can far outweigh the phonons', so the disordered alloy's may be many times higher.", "The mesh of phonons stands for a supercell 13 Å wide. The electrons' smearing of 0.4 eV, with which the phonons were calculated, can hide a weak charge-density wave. For the sums over the Fermi surface, the phonons and their coupling were interpolated onto a much denser mesh.", "The resistivity that is given without an axis is the inverse of the conductivity's mean over directions, the mean free path is a mean too, and the plasma energy a root mean square.", "In our tests on 20 superconductors, λ in r²SCAN was typically 1.5 times the value inferred from experiment."], "values": {"resistivity_300K_microohm_cm": 2.8, "resistivity_by_axis_300K_microohm_cm": {"a": 2.9, "b": 2.5, "c": 3.2}, "resistivity_rise_300K_percent_per_K": 0.38, "resistivity_77K_microohm_cm": 0.35, "resistivity_of_8nm_wire_along_best_of_three_axes_300K_microohm_cm": 13, "current_weighted_mean_free_path_300K_nm": 31, "drude_lifetime_300K_fs": 48, "electronic_thermal_conductivity_by_wiedemann_franz_300K_W_per_m_K": 260, "plasma_energy_eV": 6.0, "plasma_energy_by_axis_eV": {"a": 5.9, "b": 6.2, "c": 6.0}, "root_mean_square_fermi_speed_1e6_m_per_s": 0.58, "states_of_both_spins_at_fermi_level_per_eV_per_atom": 0.46, "electron_phonon_coupling_lambda": 0.09, "transport_electron_phonon_coupling": 0.1, "phonon_energy_below_which_half_of_the_transport_coupling_lies_meV": 22, "phonon_energy_below_which_half_of_the_resistivity_at_77K_lies_meV": 19}, "measured": ["Measured on Cu0.75Ni0.25 (alloy, Fm-3m): resistivity 30.6 μΩ cm (polycrystal, 293 K, annealed, nominal composition)."], "structure": {"cell": {"a": 5.038, "b": 7.007, "c": 2.521}, "sites": [["Ni", "2a", 0, 0, 0], ["Cu", "2b", 0.5, 0, 0], ["Cu", "4f", 0.25, 0.25, 0.5]], "relaxed_in": "r²SCAN", "starting_structure": "a calculated one from the Alexandria database"}, "ground_state": {"method": "r²SCAN", "program": "dft", "energy_above_hull_meV_per_atom": 24, "magnetic_order": "none"}, "notes_on_the_results": {"notes": ["In μΩ cm, the resistivity is 1207 times the transport coupling, λ_tr, over the square of the plasma energy in eV, times 0.94 for how fully 300 K excites the phonons, and times 0.93 for the rest: the current favours the states that scatter least, and the bands change within kT of the Fermi level. The rise with temperature and the value at 77 K are by Ziman's formula, which at 77 K lay 10 to 80% above the full Boltzmann equation in our tests.", "The wire is a square one along c, the best of three directions at right angles, whose walls scatter every electron diffusely. Wires in other directions may differ: in our two tests on cubic metals, they gave up to 7% more in NiAl, and about twice as much in ReO₃.", "The mean free path isn't scaled to the converged plasma energy, and its convergence with the mesh for the Fermi surface wasn't checked. With an eighth of the points on the mesh for the Fermi surface, the resistivity comes out 2% higher, and changes by up to 3% along single directions, and the wire's differs by under 1%. The full mesh's density of states is within 3% of the converged one. The phonons' own mesh wasn't refined. The phonons were calculated directly at none of the wavevectors that would double the primitive cell, so an instability there could be missed."]}, "run_times": {"this_property": ["r²SCAN single point (4 atoms, 224 k-points): 7 s on 4 vCPUs (Intel Xeon).", "r²SCAN relaxation (4 atoms, 864 k-points, 4 steps): 12 s on 4 vCPUs (Intel Xeon).", "r²SCAN relaxation (4 atoms, 4,394 k-points, 5 steps): 9 s on 16 vCPUs (AMD EPYC).", "r²SCAN DFPT electron–phonon coupling with its ground state, Boltzmann resistivity and Eliashberg equations (4 atoms, 1,215 k-points, 45-point q-mesh, 23,040-point fine k- and q-mesh): 6.0 min on 60 vCPUs (Intel Xeon).", "Together these used 6.0 vCPU-hours."]}}